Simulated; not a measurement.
{"formula": "Sr3Al2P4", "space_group": "C2/c", "property": "refractive index and optical absorption", "method": {"name": "r²SCAN by independent particles, moved to HSE06's gap, without excitons, local fields, phonons or spin–orbit coupling", "program": "dft", "known_error": "In our tests on 54 crystals with direct gaps over 1.2 eV, it missed the refractive index measured below the gap by 3% on average, while Abbe numbers were about a quarter too high, and absorption near the edge was often only half the measured."}, "notes": ["The onsets share the error of HSE06's gap. In our tests on 150 semiconductors to which it gave 1 to 4 eV, HSE06 missed the measured gap by 0.3 eV on average, and was up to about 1 eV too narrow in ionic ones.", "The remaining notes are on the crystal's structure and ground state.", "The gap in r²SCAN is typically 20 to 30% too narrow, by our tests."], "caution": "Some of these results are doubtful; see the notes after them.", "structure": {"cell": {"a": 13.198, "b": 10.184, "c": 6.682, "beta": 91.23}, "sites": [["Sr", "4e", 0, 0.0983, 0.25], ["Sr", "8f", 0.1225, 0.3692, 0.5427], ["Al", "8f", 0.2051, 0.1231, 0.9197], ["P", "8f", 0.1186, 0.3224, 0.0238], ["P", "8f", 0.1609, 0.0789, 0.579]], "relaxed_in": "r²SCAN", "starting_structure": "a calculated one from the Materials Project"}, "values": {"refractive_index_at_long_wavelengths": 2.7, "electronic_permittivity": 7.31, "refractive_index_at_589_nm": 3.03, "refractive_index_at_589_nm_by_polarisation": {"at 34° from c": 2.96, "at 35° from a": 3.03, "along b": 3.09}, "birefringence_at_long_wavelengths": 0.104, "birefringence_at_589_nm": 0.132, "abbe_number": null, "onset_of_direct_absorption_at_1_per_μm_eV": 2.56, "onset_above_band_gap_eV": 0.59, "onset_of_direct_absorption_at_10_per_μm_eV": 2.86, "direct_absorption_at_589_nm_per_μm": 0.03, "efficiency_of_an_ideal_solar_cell_0.5_μm_thick_by_direct_absorption_percent": 10.7}, "ground_state": {"method": "r²SCAN", "program": "dft", "energy_above_hull_meV_per_atom": 0, "magnetic_order": "none"}, "notes_on_the_results": {"notes": ["Every transition is moved up by 0.34 eV, which makes the least direct gap 1.97 eV, as in HSE06. That is also its band gap.", "The transition across r²SCAN's least direct gap, at Γ, is forbidden or nearly so: its Kane energy 2|p|²/m is under 0.01 eV. The first transition at that point whose mean Kane energy is 1 eV or more lies 1.17 eV higher.", "Direct absorption that is under 1 per μm, but can still matter in a thick piece, begins at the least direct gap of 1.97 eV.", "Some polarisation reaches 1 per μm at 2.46 eV, and at 2.70 eV all of them do, a spread of 0.24 eV.", "Up to 9 eV, the mean ε₂, smoothed, has a peak of 12 at 4.9 eV.", "Light of 589 nm lies above the direct gap, so the index there is the real part of a complex one, which we haven't tested and which can change fast with the wavelength. The mean index rises by 0.3805 from 656 to 486 nm, for an Abbe number of 5.3, which doesn't count, since the crystal absorbs at or near those wavelengths.", "Sunlight (AM1.5G) offers 15.2 mA/cm² above the band gap of 1.97 eV, of which a film 500 nm thick on a mirror, with no reflection at its front, absorbs 7.0. With only the radiative loss of a perfect absorber with that gap, a film's efficiency would be 10.7%.", "The remaining notes are on the crystal's structure and ground state.", "Learned potentials relaxed some other structures of this formula and put them higher, and DFT didn't calculate them, so one may still be lower."]}, "run_times": {"this_property": ["HSE06 single point (18 atoms, 36 k-points): 57 s on 32 vCPUs (Intel Xeon).", "r²SCAN single point with independent-particle optics, 2 runs (18 atoms, 48 k-points): 22 s (1 k-point for the optics, 62 empty bands) and 7.1 min (112 empty bands) on 4 vCPUs (AMD EPYC).", "Together these used 60 vCPU-minutes."]}}